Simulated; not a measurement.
{"material": "Ni(111) on Ti-ended TiB₂(0001) (aluminium diboride structure)", "family": "metal films on ceramics with which they would react", "design": {"metal": "Ni(111)", "substrate": "TiB2(0001):Ti"}, "interface": "Ni(111) on Ti-ended TiB₂(0001) (aluminium diboride structure)", "metal_structure": "fcc", "model": "A clean film on a clean face, at 0 K. It is strained to a common cell with at least six of its atoms to a layer, and never to a smaller one or a multiple of that, even where the two lattices match, so it usually meets the face at many different sites. The work of adhesion is the work to part them, or twice the metal's surface energy if that is less. The contact angle follows from it by the Young–Dupré equation.", "method": "r²SCAN+rVV10 with PAW at 450 eV, in the DFT code. The learned potential PET-MAD searched for the face's reconstruction and the film's placing, and DFT relaxed the lowest that it found, with the ceramic's lower half held and the film's outer layers rigid. There is no dipole correction. Each material's crystal and surface energy, and an insulator's band edges, were calculated once beforehand, and aren't among this design's timed runs.", "check_against_measurements": {"summary": "This method failed its check. On 45 pairs that would react, changes in the work of adhesion were 1.3 J/m² from those of liquid drops, mostly read at second hand, where 0.45 was allowed and predicting none gives 0.94. Under half of the large changes had the right sign. The drops' works were divided by 0.78, for temperature. A real drop lies on the products of its reaction, while this film lies on the unreacted crystal. The angle was not scored, and the height and any barrier are unchecked.", "properties": {}}, "known_limit": "The work to part is the strained film's, while the metal's surface energy is the unstrained one. The contact angle, the cap on the work of adhesion and any interface energy therefore mix the two, and may be biased where the strain changes the film's area by over 5%, as it does in this cell. The size of that bias wasn't calculated.", "warnings": ["The pair was screened for reactions by a potential with no spin, which can miss this metal's."], "work_of_adhesion_J_per_m2": 4.94, "work_to_part_J_per_m2": 5.49, "work_to_part_before_sides_relax_J_per_m2": 5.62, "work_to_part_by_PET_MAD_J_per_m2": 5.5, "given_back_as_sides_relax_J_per_m2": {"film": 0.1, "ceramic": 0.02}, "contact_angle_degrees": 0, "metal_surface_energy_J_per_m2": 2.47, "ceramic_surface_energy_mean_of_both_faces_J_per_m2": 4.68, "first_layer_above_highest_ceramic_atom_angstrom": 2.08, "first_layer_to_nearest_ceramic_atom": {"Ni–Ti": {"least_angstrom": 2.25, "mean_angstrom": 2.42, "film_atoms": 13, "film_atoms_near_the_least": 13, "near_means_within_angstrom": 0.35}, "Ni–B": {"least_angstrom": 3.64, "mean_angstrom": 3.75, "film_atoms": 13, "film_atoms_near_the_least": 12, "near_means_within_angstrom": 0.35}}, "in_the_top_angstrom_of_a_cell_of_the_bare_face": "1 Ti", "area_angstrom2": 71.2, "film_principal_strains": [0.026, 0.026], "angle_as_laid_between_film_shortest_in_plane_bond_and_face_shortest_repeat_degrees": 13.9, "k_mesh": [3, 3, 1], "structure_relaxed_by_PET_MAD": {"cell_angstrom": [[9.068, 0.0, 0.0], [4.534, 7.853, 0.0], [0.0, 0.0, 26.972]], "elements": ["Ti", "Ti", "Ti", "Ti", "Ti", "Ti", "Ti", "Ti", "Ti", "B", "B", "B", "B", "B", "B", "B", "B", "B", "B", "B", "B", "B", "B", "B", "B", "B", "B", "Ti", "Ti", "Ti", "Ti", "Ti", "Ti", "Ti", "Ti", "Ti", "B", "B", "B", "B", "B", "B", "B", "B", "B", "B", "B", "B", "B", "B", "B", "B", "B", "B", "Ti", "Ti", "Ti", "Ti", "Ti", "Ti", "Ti", "Ti", "Ti", "B", "B", "B", "B", "B", "B", "B", "B", "B", "B", "B", "B", "B", "B", "B", "B", "B", "B", "Ni", "Ni", "Ni", "Ni", "Ni", "Ni", "Ni", "Ni", "Ni", "Ni", "Ni", "Ni", "Ni", "Ni", "Ni", "Ni", "Ni", "Ni", "Ni", "Ni", "Ni", "Ni", "Ni", "Ni", "Ni", "Ni", "Ni", "Ni", "Ni", "Ni", "Ni", "Ni", "Ni", "Ni", "Ni", "Ni", "Ni", "Ni", "Ni", "Ni", "Ni", "Ni", "Ni", "Ni", "Ni", "Ni", "Ni", "Ni", "Ni", "Ni", "Ni", "Ni"], "positions_angstrom": [[4.494, 7.845, 13.485], [1.515, 2.618, 13.515], [3.068, 5.259, 13.485], [7.555, 7.811, 13.482], [4.566, 2.59, 13.486], [6.047, 5.24, 13.453], [10.582, 7.857, 13.461], [7.519, 2.647, 13.485], [9.082, 5.283, 13.488], [4.533, 6.111, 11.862], [1.504, 0.873, 11.899], [3.029, 3.487, 11.899], [7.559, 6.111, 11.862], [4.531, 0.868, 11.878], [6.046, 3.492, 11.863], [10.588, 6.112, 11.878], [7.551, 0.883, 11.878], [9.07, 3.501, 11.901], [6.038, 6.982, 11.878], [3.021, 1.738, 11.898], [4.538, 4.359, 11.879], [9.07, 6.981, 11.862], [6.043, 1.748, 11.861], [7.561, 4.372, 11.879], [12.092, 6.984, 11.862], [9.061, 1.754, 11.899], [10.588, 4.368, 11.9], [0.0, 0.006, 10.262], [1.512, 2.619, 10.275], [3.023, 5.233, 10.262], [3.019, 0.004, 10.262], [4.53, 2.617, 10.262], [6.046, 5.237, 10.257], [6.046, 0.002, 10.256], [7.56, 2.622, 10.262], [9.072, 5.235, 10.262], [4.534, 6.108, 8.652], [1.511, 0.872, 8.652], [3.022, 3.49, 8.652], [7.556, 6.108, 8.652], [4.534, 0.872, 8.652], [6.045, 3.49, 8.652], [10.579, 6.108, 8.652], [7.556, 0.872, 8.652], [9.068, 3.49, 8.652], [6.045, 6.98, 8.652], [3.023, 1.745, 8.652], [4.534, 4.363, 8.652], [9.068, 6.98, 8.652], [6.045, 1.745, 8.652], [7.556, 4.363, 8.652], [12.09, 6.98, 8.652], [9.068, 1.745, 8.652], [10.579, 4.363, 8.652], [0.0, 0.0, 6.996], [1.511, 2.618, 6.996], [3.022, 5.235, 6.996], [3.022, 0.0, 6.996], [4.534, 2.618, 6.996], [6.045, 5.235, 6.996], [6.045, 0.0, 6.996], [7.556, 2.618, 6.996], [9.068, 5.235, 6.996], [4.534, 6.108, 5.5], [1.511, 0.872, 5.5], [3.022, 3.49, 5.5], [7.556, 6.108, 5.5], [4.534, 0.872, 5.5], [6.045, 3.49, 5.5], [10.579, 6.108, 5.5], [7.556, 0.872, 5.5], [9.068, 3.49, 5.5], [6.045, 6.98, 5.5], [3.023, 1.745, 5.5], [4.534, 4.363, 5.5], [9.068, 6.98, 5.5], [6.045, 1.745, 5.5], [7.556, 4.363, 5.5], [12.09, 6.98, 5.5], [9.068, 1.745, 5.5], [10.579, 4.363, 5.5], [18.529, 6.917, 15.464], [21.032, 7.375, 15.464], [14.681, 8.062, 15.522], [21.894, 9.683, 15.519], [16.951, 8.903, 15.516], [15.113, 10.489, 15.763], [17.756, 4.217, 15.526], [19.383, 9.315, 15.461], [17.429, 11.325, 15.522], [11.028, 5.016, 15.52], [19.9, 11.676, 15.464], [13.748, 5.745, 15.462], [16.226, 6.19, 15.461], [18.874, 5.485, 17.51], [12.287, 6.039, 17.482], [14.781, 6.652, 17.498], [13.035, 8.403, 17.51], [17.201, 7.312, 17.481], [15.499, 9.067, 17.574], [22.753, 10.87, 17.575], [19.646, 7.876, 17.477], [17.959, 9.739, 17.507], [16.152, 11.541, 17.573], [20.382, 10.274, 17.481], [14.069, 4.274, 17.498], [16.484, 4.847, 17.498], [10.229, 4.051, 19.47], [12.67, 4.656, 19.47], [15.112, 5.26, 19.47], [13.368, 7.072, 19.47], [17.553, 5.864, 19.47], [15.809, 7.676, 19.47], [14.065, 9.488, 19.47], [19.994, 6.468, 19.47], [18.25, 8.28, 19.47], [16.506, 10.092, 19.47], [20.692, 8.884, 19.47], [18.948, 10.696, 19.47], [21.389, 11.3, 19.47], [18.599, 6.87, 21.472], [21.04, 7.474, 21.472], [14.414, 8.078, 21.472], [21.738, 9.891, 21.472], [16.855, 8.682, 21.472], [15.112, 10.495, 21.472], [17.902, 4.454, 21.472], [19.297, 9.287, 21.472], [17.553, 11.099, 21.472], [11.275, 5.058, 21.472], [19.994, 11.703, 21.472], [13.716, 5.662, 21.472], [16.158, 6.266, 21.472]]}, "structure_relaxed_by_DFT": {"cell_angstrom": [[9.068, 0.0, 0.0], [4.534, 7.853, 0.0], [0.0, 0.0, 26.972]], "elements": ["Ti", "Ti", "Ti", "Ti", "Ti", "Ti", "Ti", "Ti", "Ti", "B", "B", "B", "B", "B", "B", "B", "B", "B", "B", "B", "B", "B", "B", "B", "B", "B", "B", "Ti", "Ti", "Ti", "Ti", "Ti", "Ti", "Ti", "Ti", "Ti", "B", "B", "B", "B", "B", "B", "B", "B", "B", "B", "B", "B", "B", "B", "B", "B", "B", "B", "Ti", "Ti", "Ti", "Ti", "Ti", "Ti", "Ti", "Ti", "Ti", "B", "B", "B", "B", "B", "B", "B", "B", "B", "B", "B", "B", "B", "B", "B", "B", "B", "B", "Ni", "Ni", "Ni", "Ni", "Ni", "Ni", "Ni", "Ni", "Ni", "Ni", "Ni", "Ni", "Ni", "Ni", "Ni", "Ni", "Ni", "Ni", "Ni", "Ni", "Ni", "Ni", "Ni", "Ni", "Ni", "Ni", "Ni", "Ni", "Ni", "Ni", "Ni", "Ni", "Ni", "Ni", "Ni", "Ni", "Ni", "Ni", "Ni", "Ni", "Ni", "Ni", "Ni", "Ni", "Ni", "Ni", "Ni", "Ni", "Ni", "Ni", "Ni", "Ni"], "positions_angstrom": [[4.5, 7.837, 13.451], [1.51, 2.612, 13.468], [3.058, 5.248, 13.449], [7.551, 7.818, 13.449], [4.562, 2.596, 13.452], [6.045, 5.235, 13.432], [10.578, 7.853, 13.446], [7.526, 2.641, 13.449], [9.072, 5.274, 13.451], [4.533, 6.107, 11.87], [1.505, 0.872, 11.897], [3.025, 3.484, 11.898], [7.556, 6.109, 11.871], [4.531, 0.868, 11.885], [6.046, 3.49, 11.871], [10.584, 6.108, 11.886], [7.553, 0.877, 11.886], [9.07, 3.495, 11.9], [6.04, 6.981, 11.882], [3.019, 1.74, 11.897], [4.536, 4.358, 11.883], [9.068, 6.98, 11.873], [6.044, 1.745, 11.873], [7.559, 4.368, 11.884], [12.09, 6.981, 11.873], [9.064, 1.75, 11.898], [10.585, 4.362, 11.9], [-0.0, 0.003, 10.27], [1.511, 2.618, 10.278], [3.022, 5.232, 10.27], [3.02, 0.002, 10.27], [4.531, 2.616, 10.27], [6.045, 5.235, 10.266], [6.045, 0.0, 10.267], [7.559, 2.619, 10.27], [9.07, 5.234, 10.27], [4.534, 6.108, 8.652], [1.511, 0.872, 8.652], [3.022, 3.49, 8.652], [7.556, 6.108, 8.652], [4.534, 0.872, 8.652], [6.045, 3.49, 8.652], [10.579, 6.108, 8.652], [7.556, 0.872, 8.652], [9.068, 3.49, 8.652], [6.045, 6.98, 8.652], [3.023, 1.745, 8.652], [4.534, 4.363, 8.652], [9.068, 6.98, 8.652], [6.045, 1.745, 8.652], [7.556, 4.363, 8.652], [12.09, 6.98, 8.652], [9.068, 1.745, 8.652], [10.579, 4.363, 8.652], [0.0, 0.0, 6.996], [1.511, 2.618, 6.996], [3.022, 5.235, 6.996], [3.022, 0.0, 6.996], [4.534, 2.618, 6.996], [6.045, 5.235, 6.996], [6.045, 0.0, 6.996], [7.556, 2.618, 6.996], [9.068, 5.235, 6.996], [4.534, 6.108, 5.5], [1.511, 0.872, 5.5], [3.022, 3.49, 5.5], [7.556, 6.108, 5.5], [4.534, 0.872, 5.5], [6.045, 3.49, 5.5], [10.579, 6.108, 5.5], [7.556, 0.872, 5.5], [9.068, 3.49, 5.5], [6.045, 6.98, 5.5], [3.023, 1.745, 5.5], [4.534, 4.363, 5.5], [9.068, 6.98, 5.5], [6.045, 1.745, 5.5], [7.556, 4.363, 5.5], [12.09, 6.98, 5.5], [9.068, 1.745, 5.5], [10.579, 4.363, 5.5], [18.547, 6.869, 15.494], [21.065, 7.43, 15.495], [14.556, 8.082, 15.56], [21.822, 9.798, 15.573], [16.898, 8.799, 15.565], [15.116, 10.501, 15.72], [17.836, 4.336, 15.569], [19.328, 9.319, 15.493], [17.487, 11.22, 15.56], [11.16, 5.042, 15.572], [19.968, 11.678, 15.493], [13.72, 5.697, 15.491], [16.184, 6.245, 15.492], [18.899, 5.467, 17.547], [12.301, 6.052, 17.531], [14.776, 6.658, 17.53], [13.036, 8.431, 17.546], [17.206, 7.297, 17.531], [15.488, 9.081, 17.591], [22.769, 10.875, 17.594], [19.645, 7.873, 17.52], [17.937, 9.723, 17.544], [16.154, 11.524, 17.593], [20.365, 10.275, 17.532], [14.071, 4.266, 17.531], [16.492, 4.85, 17.533], [10.23, 4.048, 19.511], [12.671, 4.653, 19.511], [15.113, 5.257, 19.511], [13.369, 7.069, 19.511], [17.554, 5.861, 19.511], [15.81, 7.673, 19.511], [14.066, 9.485, 19.511], [19.995, 6.465, 19.511], [18.251, 8.277, 19.511], [16.508, 10.089, 19.511], [20.693, 8.881, 19.511], [18.949, 10.693, 19.511], [21.39, 11.297, 19.511], [18.6, 6.867, 21.512], [21.041, 7.472, 21.512], [14.415, 8.076, 21.512], [21.739, 9.888, 21.512], [16.856, 8.68, 21.512], [15.113, 10.492, 21.512], [17.903, 4.451, 21.512], [19.298, 9.284, 21.512], [17.554, 11.096, 21.512], [11.276, 5.055, 21.512], [19.995, 11.7, 21.512], [13.718, 5.659, 21.512], [16.159, 6.263, 21.512]]}, "work_of_adhesion_is_capped": "The calculated work to part is larger than the metal's own work of cohesion, so the work of adhesion is the latter. The work to part is the interface's, and a margin of under about 0.1 J/m² doesn't settle which would break first.", "notes_on_the_results": {"warnings": ["By PET-MAD's energies of known phases, these two would react, by 0.13 eV an atom. This is their contact before any new phase has grown."]}, "run_times": ["search of a film's placings with PET-MAD (133 atoms): 72 s on 16 vCPUs (AMD EPYC).", "r²SCAN+rVV10 relaxation of a slab (133 atoms): 270 s on 60 vCPUs (Intel Xeon).", "r²SCAN+rVV10 relaxation of a slab, 4 runs (52 to 81 atoms): 39 to 400 s each on 16 vCPUs (Intel Xeon)."]}